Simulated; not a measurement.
{"material": "amorphous Si₆₁Al₃₉ oxynitride with 28% N", "family": "silicate, aluminate and oxynitride glasses", "design": {"Al": 39, "Mg": 0, "Sr": 0, "La": 0, "Y": 0, "Sc": 0, "Ta": 0, "Ti": 0, "nitrogen": 28}, "nominal_atomic_percent": {"Si": 23.61, "Al": 15.1, "O": 44.13, "N": 17.16}, "method": "A learned potential (a NEP fitted to r²SCAN) cooled 16 melts of about 399 atoms from 3894 K at 7 K/ps in LAMMPS. Anions were kept from pairing in the melts, and any percentage of N in the name is of the anions. The densities and neighbours are the potential's, at 300 K, over the 16 that stayed amorphous. The mean coordination counts the anions around a cation, which lie within 2.4 Å of Al and 2.1 Å of Si, or 0.1 Å more for nitrogen. The neighbours are counted in the same way. The rest are means over small cells, which the potential quenched faster. r²SCAN in the DFT code relaxed the atoms without spin, in a cell whose volume the potential had set, and HSE06 was run on the result. A gap lies between a cell's highest filled and lowest empty levels at Γ, so tail and defect states count. The formation energy is from the elements' crystals and O₂ and N₂ molecules, with no correction. The quench is many orders of magnitude faster than any real melt's, and the glass has no hydrogen or pores, so a deposited film may be denser or lighter. This composition may crystallise, unmix or lose nitrogen when it is really melted.", "check_against_measurements": {"summary": "This method's density was compared with 56 measurements on bulk silicate, aluminate and oxynitride glasses, of which 23 were new after the potential's last refit. It was 4% low on average and 11% low at worst, in the only glass with Ta, and a change between two glasses was off by 3.7% (root mean square). Only one glass had Ti, and every one with nitrogen also had Mg, Sr, Sc, Y or La. The number density is the same quantity over the known mean mass, so it has the same errors. No deposited film was compared, and nor was any gap, formation energy or coordination number.", "properties": {"density": {"bar": "met", "least_change_taken_as_resolved": "8%"}, "number density": {"bar": "met", "least_change_taken_as_resolved": "8%"}}}, "density_g_per_cm3": {"mean": 2.7, "standard_error": 0.01}, "atoms_per_nm3": {"mean": 80.624, "standard_error": 0.302}, "mean_coordination": {"mean": 4.101, "standard_error": 0.005}, "formation_energy_ev_per_atom": {"mean": -2.384, "standard_error": 0.014}, "r2scan_gap_ev": {"mean": 3.764, "standard_error": 0.109}, "hse06_gap_ev": {"mean": 4.704, "standard_error": 0.113}, "each_glass_density_g_per_cm3": [2.766, 2.658, 2.671, 2.678, 2.694, 2.764, 2.735, 2.673, 2.639, 2.697, 2.706, 2.682, 2.762, 2.669, 2.672, 2.737], "neighbours": {"Al": {"O": {"number": 3.094, "distance_angstrom": 1.831}, "N": {"number": 1.167, "distance_angstrom": 1.891}}, "Si": {"O": {"number": 2.472, "distance_angstrom": 1.645}, "N": {"number": 1.526, "distance_angstrom": 1.727}}}, "small_cells": {"asked": 6, "relaxed": 6, "with_hse06": 6, "whose_relaxation_ended_early": 0, "with_crystalline_order": 0}, "run_times": ["a learned potential's quench at 7 K/ps in LAMMPS, 4 melts to a run, 4 runs (398 to 400 atoms): 4,285 to 5,918 s each on 4 vCPUs (AMD EPYC).", "a learned potential's quench of 6 small cells in LAMMPS (80 atoms): 211 s on 4 vCPUs (AMD EPYC).", "r²SCAN relaxation, 6 runs (80 to 83 atoms): 22 to 47 s each on 16 vCPUs (Intel Xeon).", "r²SCAN single point, 6 runs (80 to 83 atoms): 5 to 13 s each on 16 vCPUs (AMD EPYC, Intel Xeon).", "HSE06 single point, 6 runs (80 to 83 atoms): 12 to 34 s each on 16 vCPUs (Intel Xeon)."]}